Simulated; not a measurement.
{"material": "amorphous SiO₂/largely crystalline HfO₂ with an oxide layer of Ho, at 3.6×10¹⁴ cations/cm²", "family": "thinner and thicker dipole layers between amorphous silica and largely crystalline hafnia", "design": {"dopant": "Ho", "codopant": null, "share": 50, "cations": 4}, "added_cations_1e14_per_cm2": {"Ho": 3.63}, "method": "Learned potentials made this structure. NEP89 quenched the two films, and PET-MAD relaxed them, and then, with every mass set to 25 u, melted the middle of the stack at 5000 K, held it at 3200 K for 4.5 ps, cooled it to 1400 K in 9 ps and then to 100 K, and relaxed it. r²SCAN in our DFT code at 500 eV (PAW, Γ point, dipole correction) then relaxed it for up to 12 steps, towards 0.12 eV/Å. Atoms tagged 0 stayed where the potentials put them, and those tagged 2 moved as one body. The undoped stacks' and crystalline oxides' values were calculated beforehand in our DFT code, with the same PAW files. A threshold shift is the vacuum step of a blank, which is the same stack with a layer of HfO₂, less this stack's. The learned potential is poor for open 4f shells, so it melted Y in place of Ho, and only the DFT relaxation tells the two apart. There Ho is trivalent, with its 4f electrons held in the core, so their levels are left out of the gap. The blank's layer has as many cations as this one. What HSE06 adds to the blank is taken from a blank with eight. No cell was tested for whether bonds still join the silica to the hafnia.", "check_against_measurements": "At this dose the method failed its check. With La, Al and Y, mean shifts from the blank were 0.165 V off, where predicting no shift gives 0.166, though the three came out in the measured order. From the stack with no layer, which wasn't the check's zero, they were 0.05 V off. The measured values were interpolated or scaled from other doses, and the other elements and quantities are unchecked at this one. No measured shift was compared for Ho.", "limits": "There is no silicon channel, gate metal or fixed charge, and the layer was put at the interface by hand. The potentials have no explicit long-range electrostatics. PET-MAD's energies favour large dipoles more than r²SCAN's do, so it probably exaggerates differences between layers. The slab's free faces can set its gap. The melt's height is fixed by an assumed volume for each oxide, which the added thickness mostly repeats.", "note": "This is one small glass. Its step scatters from glass to glass by 0.6 to 1.2 V, depending on the layer, so only the mean of many is a prediction. A state's shares are as our DFT code divides it among the atoms, and another division would give other shares.", "caution": "Some of these results are doubtful; see the notes after them.", "zero_of_the_shifts": "The blank only adds HfO₂ to HfO₂, which should shift nothing, yet its vacuum step lies 0.21 ± 0.05 V from that of the stack with no layer, for an unknown cause. So the zero of these shifts is unsure by about that much, and those from the blank were mostly more negative than the measured ones. This layer's mean shift is negative from the blank and positive from the stack with no layer, so the calculation doesn't show which way it moves a threshold.", "threshold_shift_of_all_cells_V": {"mean": -0.063, "standard_error": 0.062, "cells": 128, "mean_from_the_stack_with_no_layer": 0.15}, "r2SCAN": {"vacuum_step_hafnia_less_silica_eV": -1.636, "slab_gap_eV": 4.087, "highest_filled_state_shares": {"Si": 0.0, "O": 0.96, "Hf": 0.04, "Ho": 0.0}, "lowest_empty_state_shares": {"Si": 0.01, "O": 0.5, "Hf": 0.41, "Ho": 0.08}, "threshold_shift_V": -0.299, "largest_force_left_eV_per_angstrom": 0.101, "dopants": {"Ho": {"effective_coordination_number": 4.64, "oxygen_bond_angstrom": 2.202, "share_of_its_oxygens_on_Si": 0.5, "share_of_its_oxygens_on_Hf": 0.65}}, "Si_O_Si_bridges": 41, "oxygens_on_one_Si": 14, "O_O_bonds": 0}, "structure_from_the_learned_potentials": {"cell_angstrom": [10.5, 10.5, 28.0], "elements": "Si O O O O Si Si O O O Si O Si O O Si Si O Si Si O O O O O O O Si O O Si O O O O O O O Si O Si Si O O Si O Si O O O O Si O O O O Si O O O Si O O Si O O Si O O Si Si Si O Hf Hf O O O O O O O O Hf O Hf O O O O O Hf O Hf O Hf O O O O O Hf Hf O O Hf Hf O O O O O Hf Hf O O O O Hf Hf O O O O Hf Hf O O O O Hf Hf O O Hf Hf O Hf Hf O O O Hf O Ho Ho Ho O O O O Ho O O", "tags": "0000010110110111001010101011001011000011011001010110110111100001101001002212221211111122212121211221211122121112221111221221121112222221122122111111111111", "positions_angstrom": [[2.89, 8.423, 5.834], [7.888, 6.806, 6.183], [8.286, 2.009, 7.161], [9.665, 8.575, 5.686], [4.387, 8.602, 5.259], [9.577, 9.78, 14.449], [6.776, 9.222, 8.716], [4.145, 3.536, 9.766], [0.635, 4.929, 13.265], [8.072, 8.752, 7.852], [7.506, 5.531, 15.09], [9.38, 6.609, 10.724], [1.938, 3.24, 6.902], [7.111, 10.439, 9.712], [8.065, 1.428, 11.611], [8.55, 5.452, 9.955], [1.843, 8.073, 8.376], [3.144, 2.26, 6.422], [9.872, 4.226, 13.974], [1.388, 6.0, 6.376], [5.794, 1.942, 10.651], [4.971, 0.527, 5.669], [3.584, 8.778, 12.033], [1.742, 9.541, 5.477], [8.806, 3.948, 10.59], [8.966, 5.626, 8.371], [6.93, 5.621, 10.117], [9.109, 2.664, 11.546], [0.643, 9.047, 7.834], [0.4, 2.81, 6.597], [0.625, 1.008, 10.076], [2.182, 4.626, 6.139], [4.389, 6.57, 10.614], [2.509, 9.316, 14.642], [7.006, 9.18, 5.424], [5.868, 2.868, 6.114], [1.496, 6.551, 7.908], [10.315, 5.756, 6.079], [3.198, 7.484, 11.176], [6.235, 8.066, 9.671], [8.16, 8.385, 6.258], [6.726, 0.698, 11.102], [6.062, 10.26, 12.275], [10.125, 0.452, 6.207], [8.85, 5.644, 6.747], [2.2, 1.556, 10.074], [0.329, 9.528, 6.297], [2.147, 8.007, 9.969], [4.987, 1.571, 8.173], [0.015, 2.056, 11.128], [2.109, 6.572, 12.031], [9.874, 1.693, 7.178], [0.422, 10.004, 10.562], [2.907, 1.116, 13.749], [2.157, 7.042, 5.399], [6.428, 7.141, 12.166], [6.021, 6.825, 10.664], [1.931, 4.126, 11.035], [8.635, 5.286, 13.963], [5.635, 9.435, 7.589], [4.702, 1.822, 6.58], [6.578, 3.609, 8.475], [3.113, 8.473, 7.452], [2.048, 4.923, 12.445], [7.804, 7.098, 15.451], [1.97, 3.516, 8.486], [2.573, 3.152, 9.916], [10.328, 1.296, 8.663], [8.047, 4.34, 6.283], [5.431, 2.701, 9.269], [7.188, 3.207, 7.005], [5.518, 9.542, 5.976], [3.502, 2.22, 20.913], [0.001, 0.749, 22.306], [9.077, 7.965, 16.901], [6.997, 2.219, 20.918], [5.246, 4.707, 22.683], [5.252, 7.148, 22.734], [5.142, 8.496, 19.189], [5.253, 9.956, 22.679], [10.39, 8.705, 15.409], [4.607, 3.525, 16.572], [8.548, 6.653, 18.417], [3.523, 9.592, 18.518], [3.013, 6.543, 15.15], [9.112, 2.644, 16.816], [10.498, 4.747, 20.726], [10.496, 7.47, 20.921], [0.007, 9.998, 20.722], [9.416, 9.307, 18.292], [1.754, 9.953, 22.677], [4.12, 10.004, 13.551], [3.499, 4.748, 20.728], [4.79, 6.92, 15.756], [10.499, 2.222, 20.92], [6.32, 0.117, 16.343], [4.753, 0.343, 17.522], [3.5, 7.468, 20.923], [8.747, 4.707, 22.682], [9.074, 3.568, 18.535], [7.004, 7.466, 20.915], [3.197, 2.587, 18.126], [6.164, 3.842, 17.575], [0.391, 6.832, 17.06], [1.754, 1.895, 22.73], [3.502, 0.749, 22.304], [1.637, 0.613, 15.356], [8.746, 7.151, 22.741], [5.7, 5.91, 17.559], [10.425, 0.625, 14.354], [9.308, 8.983, 13.05], [3.506, 9.993, 20.723], [7.0, 6.0, 22.31], [8.748, 3.337, 21.208], [5.071, 3.133, 19.054], [10.192, 3.675, 15.472], [1.777, 9.835, 16.977], [2.529, 2.191, 16.199], [6.998, 0.751, 22.309], [8.749, 8.587, 21.206], [5.275, 8.645, 14.758], [1.747, 4.703, 22.682], [8.754, 9.96, 22.674], [2.374, 0.926, 18.828], [1.863, 7.903, 16.068], [1.749, 8.584, 21.206], [7.726, 4.4, 16.26], [6.962, 8.685, 17.301], [5.331, 0.834, 14.779], [5.247, 1.9, 22.736], [5.249, 3.339, 21.208], [5.252, 8.585, 21.207], [1.743, 7.145, 22.736], [7.0, 9.996, 20.725], [10.495, 5.999, 22.311], [6.63, 7.287, 18.633], [1.768, 3.732, 18.841], [1.75, 3.337, 21.206], [3.497, 5.998, 22.313], [10.425, 1.223, 17.161], [8.748, 1.9, 22.735], [7.001, 4.744, 20.727], [0.523, 10.398, 18.621], [7.189, 1.88, 16.939], [4.015, 2.826, 14.582], [0.122, 8.122, 11.436], [0.009, 5.234, 18.591], [5.917, 5.515, 14.753], [9.263, 3.029, 13.108], [3.226, 4.311, 13.306], [1.711, 8.775, 19.161], [7.13, 8.523, 13.467], [8.113, 9.948, 15.18], [3.622, 8.012, 17.128]]}, "structure_after_r2SCAN": {"cell_angstrom": [10.5, 10.5, 28.0], "elements": "Si O O O O Si Si O O O Si O Si O O Si Si O Si Si O O O O O O O Si O O Si O O O O O O O Si O Si Si O O Si O Si O O O O Si O O O O Si O O O Si O O Si O O Si O O Si Si Si O Hf Hf O O O O O O O O Hf O Hf O O O O O Hf O Hf O Hf O O O O O Hf Hf O O Hf Hf O O O O O Hf Hf O O O O Hf Hf O O O O Hf Hf O O O O Hf Hf O O Hf Hf O Hf Hf O O O Hf O Ho Ho Ho O O O O Ho O O", "tags": "0000010110110111001010101011001011000011011001010110110111100001101001002212221211111122212121211221211122121112221111221221121112222221122122111111111111", "positions_angstrom": [[2.89, 8.423, 5.834], [7.888, 6.806, 6.183], [8.286, 2.009, 7.161], [9.665, 8.575, 5.686], [4.387, 8.602, 5.259], [9.714, 10.184, 14.265], [6.776, 9.222, 8.716], [4.168, 3.59, 9.747], [0.669, 5.086, 13.104], [8.072, 8.752, 7.852], [7.713, 5.998, 15.028], [9.403, 6.749, 10.678], [1.938, 3.24, 6.902], [7.175, 10.48, 9.655], [8.122, 1.554, 11.537], [8.574, 5.559, 9.954], [1.843, 8.073, 8.376], [3.144, 2.26, 6.422], [9.895, 4.471, 13.852], [1.388, 6.0, 6.376], [5.805, 1.977, 10.622], [4.971, 0.527, 5.669], [3.663, 8.99, 11.969], [1.742, 9.541, 5.477], [8.863, 4.066, 10.563], [8.966, 5.626, 8.371], [6.956, 5.712, 10.169], [9.154, 2.798, 11.523], [0.643, 9.047, 7.834], [0.4, 2.81, 6.597], [0.653, 1.092, 10.079], [2.182, 4.626, 6.139], [4.435, 6.667, 10.738], [2.659, 9.713, 14.515], [7.006, 9.18, 5.424], [5.868, 2.868, 6.114], [1.496, 6.551, 7.908], [10.315, 5.756, 6.079], [3.256, 7.665, 11.177], [6.226, 8.134, 9.721], [8.16, 8.385, 6.258], [6.815, 0.787, 11.016], [6.173, 10.368, 12.202], [10.125, 0.452, 6.207], [8.85, 5.644, 6.747], [2.231, 1.638, 10.111], [0.329, 9.528, 6.297], [2.195, 8.09, 9.951], [4.987, 1.571, 8.173], [0.056, 2.176, 11.114], [2.128, 6.787, 12.023], [9.874, 1.693, 7.178], [0.488, 10.091, 10.578], [3.094, 1.472, 13.56], [2.157, 7.042, 5.399], [6.537, 7.288, 12.223], [6.069, 6.918, 10.755], [1.995, 4.292, 10.976], [8.707, 5.583, 13.832], [5.635, 9.435, 7.589], [4.702, 1.822, 6.58], [6.578, 3.609, 8.475], [3.113, 8.473, 7.452], [2.104, 5.13, 12.357], [8.104, 7.556, 15.278], [1.97, 3.516, 8.486], [2.596, 3.23, 9.915], [10.328, 1.296, 8.663], [8.047, 4.34, 6.283], [5.424, 2.724, 9.245], [7.188, 3.207, 7.005], [5.518, 9.542, 5.976], [3.712, 2.939, 20.742], [0.211, 1.469, 22.135], [9.226, 8.52, 16.804], [7.207, 2.939, 20.746], [5.456, 5.426, 22.511], [5.462, 7.867, 22.562], [5.37, 9.154, 19.021], [5.463, 10.676, 22.508], [10.56, 9.219, 15.309], [4.667, 4.065, 16.364], [8.688, 7.175, 18.274], [3.72, 10.2, 18.358], [3.112, 6.969, 15.16], [9.204, 3.152, 16.796], [10.708, 5.467, 20.554], [10.706, 8.19, 20.749], [0.216, 10.718, 20.55], [9.574, 9.816, 18.258], [1.964, 10.673, 22.506], [4.271, 10.316, 13.4], [3.708, 5.467, 20.556], [4.893, 7.371, 15.719], [10.709, 2.941, 20.748], [6.488, 0.602, 16.146], [4.911, 0.911, 17.294], [3.709, 8.188, 20.752], [8.957, 5.426, 22.51], [9.262, 4.08, 18.525], [7.214, 8.186, 20.743], [3.323, 3.169, 17.909], [6.237, 4.398, 17.344], [0.529, 7.378, 16.978], [1.963, 2.615, 22.558], [3.712, 1.469, 22.133], [1.774, 1.038, 15.114], [8.955, 7.871, 22.569], [5.801, 6.452, 17.499], [10.59, 1.0, 14.062], [9.417, 9.243, 12.96], [3.715, 10.713, 20.551], [7.21, 6.72, 22.138], [8.958, 4.056, 21.037], [5.218, 3.74, 18.861], [10.272, 4.031, 15.362], [1.941, 10.395, 16.812], [2.662, 2.617, 15.992], [7.208, 1.471, 22.137], [8.959, 9.306, 21.034], [5.43, 9.041, 14.661], [1.957, 5.423, 22.51], [8.963, 10.679, 22.502], [2.521, 1.531, 18.653], [2.014, 8.41, 16.014], [1.959, 9.304, 21.034], [7.971, 4.983, 16.287], [7.13, 9.154, 17.13], [5.504, 1.237, 14.568], [5.457, 2.619, 22.564], [5.458, 4.058, 21.036], [5.462, 9.304, 21.035], [1.953, 7.865, 22.564], [7.21, 10.716, 20.553], [10.704, 6.719, 22.14], [6.794, 7.82, 18.542], [1.94, 4.355, 18.636], [1.96, 4.057, 21.034], [3.706, 6.718, 22.142], [10.487, 1.692, 16.984], [8.957, 2.619, 22.564], [7.21, 5.464, 20.555], [0.688, 10.975, 18.447], [7.292, 2.413, 16.733], [4.173, 3.159, 14.436], [0.172, 8.218, 11.427], [0.159, 5.772, 18.423], [6.111, 5.984, 14.788], [9.23, 3.238, 13.072], [3.331, 4.633, 13.219], [1.914, 9.397, 18.996], [7.272, 8.774, 13.404], [8.263, 10.388, 15.016], [3.796, 8.57, 17.022]]}, "notes_on_the_results": {"known_limit": "Where our DFT code holds a lanthanide's 4f shell in the core, it uses pslibrary's PAW files with an added f projector. That projector was set by agreement with VASP, so a repeat in VASP isn't wholly independent. "}, "run_times": ["melt and quench of 2 cells with the learned potential PET-MAD, 64 runs (154 atoms): 1,901 to 5,498 s each on 4 vCPUs (AMD EPYC, Intel Xeon).", "r²SCAN relaxation in our DFT code, 128 runs (154 atoms): 103 to 530 s each on 16 vCPUs (AMD EPYC, Intel Xeon).", "HSE06 single point in our DFT code, 4 runs (154 atoms): 610 to 1,066 s each on 16 vCPUs (AMD EPYC, Intel Xeon)."]}